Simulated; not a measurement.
{"formula": "NaAuF5", "space_group": "P-1", "property": "spin–orbit splittings at the band edges", "method": {"name": "r²SCAN with spin–orbit coupling", "program": "dft", "known_error": "In our tests on 11 semiconductors with no atom heavier than tellurium, r²SCAN's split-off energies were typically 5% under the measured ones (in Carrier and Wei, arXiv:cond-mat/0403409), while its gaps are usually too narrow, and its spin splittings have had only one test against measurement (Sakano et al., arXiv:1205.3005)."}, "notes": ["The bands, and so the gap, were made self-consistent with spin–orbit coupling, with no atom moved.", "The crystal has an inversion, which with time reversal keeps every level twofold, so no band's spins are split.", "Coordinates of k are in the reciprocal axes of the conventional cell.", "The remaining notes are on the crystal's structure and ground state.", "In our tests on compounds of Rh, Ir, Pd, Pt or Au with oxygen or a halogen, the gap in r²SCAN was typically 30 to 50% narrower than HSE06's, which may itself be too wide.", "With spin–orbit coupling a gap in r²SCAN is usually too narrow, so it needn't be nearer the real one than the gap without."], "caution": "Some of these results are doubtful; see the notes after them.", "structure": {"cell": {"a": 4.736, "b": 5.206, "c": 8.412, "alpha": 80.4, "beta": 89.01, "gamma": 77.99}, "sites": [["Na", "2i", 0.0322, 0.5254, 0.7139], ["Au", "1a", 0, 0, 0], ["Au", "1f", 0.5, 0, 0.5], ["F", "2i", 0.1404, 0.0808, 0.1936], ["F", "2i", 0.1285, 0.2195, 0.5353], ["F", "2i", 0.2204, 0.6438, 0.0496], ["F", "2i", 0.2928, 0.1361, 0.8744], ["F", "2i", 0.4407, 0.6909, 0.6485]], "relaxed_in": "r²SCAN", "starting_structure": "a calculated one from the Alexandria database"}, "values": {"r²SCAN_gap_without_the_coupling_eV": 2.14, "r²SCAN_gap_with_the_coupling_eV": 1.93, "valence_top_at": "zone-boundary point k = (0, 0.5, 0)", "conduction_bottom_at": "zone-boundary point k = (0.5, 0.5, 0)", "valence_spin_splitting_meV": 0, "valence_spin_splitting_coefficient_α_eV_Å": 0, "conduction_spin_splitting_meV": 0, "conduction_spin_splitting_coefficient_α_eV_Å": 0}, "ground_state": {"method": "r²SCAN", "program": "dft", "energy_above_hull_meV_per_atom": 23, "magnetic_order": "none"}, "notes_on_the_results": {"notes": ["Without the coupling, the valence edge at the zone-boundary point k = (0, 0.5, 0) has three levels within 384 meV. With it, the second pair of levels there lies 378 meV lower than the first, and the third 657 meV lower. The closest fit to one threefold level has a split-off energy of 446 meV, with the reverse of the coupling's sign in p orbitals. That doesn't count as a value, since levels so far apart may be unrelated, and fit by chance.", "Without the coupling, the conduction edge isn't a threefold level that lies clear of the other bands, so it gets no split-off energy."]}, "run_times": {"this_property": ["r²SCAN+SOC single point with band energies (14 atoms, 60 k-points, with a search for the band edges over many further k-points): 22 s on 16 vCPUs (Intel Xeon)."]}}